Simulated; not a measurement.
{"formula": "CsTlNpF6", "space_group": "P312", "property": "relaxed structure and formation energy", "method": {"name": "r²SCAN+U (U = 1 eV on Np)", "program": "dft", "known_error": "On 18 oxides and halides of Np and Pu in our tests, each left out of the fit of its elements' energies, it missed measured formation enthalpies by 0.04 eV per atom on average, but, partly against estimated enthalpies, it put some halides 0.05 to 0.27 too low."}, "notes": ["A learned potential took the relaxation's first steps, and DFT finished it. No distortion of lower symmetry was looked for, except any that an order of spins or orbitals brings, so the crystal may be unstable against one.", "The values with spin–orbit coupling rest on a further run, with no atom moved and the spins started along c. All the others leave it out.", "The hull is built from a list of measured and predicted phases of these elements, in the same method. Most of those were relaxed by a learned potential and then loosely by DFT, which in a few left the potential's cell as it was.", "The energies of the metals with a U, and of O₂, F₂ and Cl₂, each have a shift that is fitted to measured formation enthalpies.", "In our tests on halides, partly against estimated enthalpies, the method favoured trivalent Np too much, by up to 0.25 eV per atom, which bears on the energy above the hull.", "The formation energy is relative to bcc Cs, hcp Tl, Np's fitted energy and F₂'s fitted energy.", "Our list of phases has no other structure of this formula, so none was compared.", "The moments on neptunium are the spins alone, without the orbital moment, which opposes the spin and is usually as large or larger. The real moments on neptunium, and their order, may be quite different, or they may vanish.", "Neptunium has no stable isotope, so this crystal is radioactive.", "The formation energy isn't corrected for spin–orbit coupling.", "In our tests on NpO₂ and PuO₂, the gap in r²SCAN+U was 0.9 to 1.4 eV too narrow (against the measured gaps in McCleskey et al., J. Appl. Phys. 113, 013515, 2013).", "With spin–orbit coupling a gap in r²SCAN+U is usually too narrow, so it needn't be nearer the real one than the gap without.", "r²SCAN+U can choose the wrong magnetic order, or give one to a crystal that really has none."], "caution": "Some of these results are doubtful; see the notes after them.", "values": {"formation_energy_eV_per_atom": -3.293, "energy_above_hull_meV_per_atom": 52, "band_gap_eV": 2.91, "gap_is_direct": true, "least_direct_gap_eV": 2.91, "density_g_per_cm3": 5.04, "volume_Å3_per_atom": 25.2, "magnetic_order": "ferromagnetic", "kind_of_order_is_decided_in_this_method": false, "net_moment_μB_per_formula_unit": 3.0, "band_gap_with_spin_orbit_eV": 2.73, "dimensions_of_bonding": 3, "is_polar": false, "nearest_neighbours_Å": {"Np–F": 2.18, "Tl–F": 2.78, "Cs–F": 3.03}, "neighbours": {"Cs": "6 F at 3.03 Å [CsF₆ octahedron, angles 76 to 97°]", "Tl": "6 F at 2.78 Å", "Np": "6 F at 2.18 Å [NpF₆ octahedron, angles 85 to 93°]", "F": "1 Np at 2.18 Å, 1 Tl at 2.78 Å and 1 Cs at 3.03 Å"}, "shortest_distances_of_other_pairs_Å": {"Tl–Np": 3.95}, "lowest_mixture_of_other_formulas": [{"formula": "Cs2NpF6", "space_group": "P-3m1", "share_of_atoms": 0.5, "formation_energy_eV_per_atom": -3.6, "structure_is_from": "OQMD"}, {"formula": "Tl2NpF6", "space_group": "Cmcm", "share_of_atoms": 0.5, "formation_energy_eV_per_atom": -3.09, "structure_is_from": "the Materials Project"}], "energy_above_that_mixture_meV_per_atom": 52}, "structure": {"cell": {"a": 6.844, "c": 5.591}, "sites": [["Cs", "1a", 0, 0, 0], ["Tl", "1d", "1/3", "2/3", 0.5], ["Np", "1f", "2/3", "1/3", 0.5], ["F", "6l", 0.403, 0.0634, 0.7118]], "relaxed_in": "r²SCAN+U (U = 1 eV on Np)", "before_relaxation": {"source": "a calculated one from the Alexandria database", "space_group": "P312", "cell": {"a": 6.917, "c": 5.538}, "sites": [["Cs", "1a", 0, 0, 0], ["Tl", "1d", "1/3", "2/3", 0.5], ["Np", "1f", "2/3", "1/3", 0.5], ["F", "6l", 0.4047, 0.0662, 0.713]]}}, "notes_on_the_results": {"notes": ["The lowest orders that were compared lie within 1 meV per magnetic atom of each other, so in this method the crystal would order only below about 10 K, if at all, unless other pairs of spins couple more strongly.", "Through its 6 F, Tl shares edges with 3 Np. Through its 6 F, Np shares edges with 3 Tl. That count leaves out Cs.", "The magnetic order is undecided, since the lowest states are too close to rank with confidence.", "Occupations of the f shells' natural orbitals, out of 1 for each spin, with U = 1 eV on Np: Np, majority 1.00 × 3, 0.12, 0.11 × 2, 0.00 and minority 0.10, 0.09 × 2, 0.03 × 3, 0.00. These 5f orbitals are found without spin–orbit coupling, which would mix them, so the real states are combinations of them.", "The electrons with a U may settle in several states, and this is the lowest that a search found in this cell.", "The band gap is direct, at A. Both edges of the gap belong to the majority spin. The conduction bands are as low at L, to within 0.01 eV."]}, "run_times": {"relaxation_and_ground_state": ["The learned potential PET-OMat, first guess at the structure, which DFT may not use (9 atoms): 15 s on 4 vCPUs (AMD EPYC).", "r²SCAN+U single point, 11 runs: from 24 s to 1.8 min (both of those: 9 atoms, 4×4×4 k-mesh, spin-polarised) on 4 vCPUs (Intel Xeon), summing to 10 min.", "r²SCAN+U single point, 2 runs (18 atoms, 32 k-points, spin-polarised, light settings): 15 to 16 s each on 16 vCPUs (Intel Xeon).", "r²SCAN+U search for the lowest filling of the orbitals, 2 runs (9 atoms, 12 k-points, spin-polarised, light settings): 16 s to 2.4 min each on 4 vCPUs (Intel Xeon).", "r²SCAN+U relaxation (9 atoms, 4×4×4 k-mesh, spin-polarised, 12 steps): 3.9 min on 4 vCPUs (Intel Xeon).", "r²SCAN+U relaxation, 2 runs (spin-polarised, 2 steps): 46 s (9 atoms, 252 k-points) and 2.0 min (18 atoms, 126 k-points) on 16 vCPUs (Intel Xeon).", "r²SCAN+U single point with band energies, 2 runs (9 atoms, 252 k-points, spin-polarised): 16 s (bands at 16 k-points) and 33 s (bands at 46 k-points) on 16 vCPUs (Intel Xeon).", "r²SCAN+U single point with band energies (9 atoms, 36 k-points, bands at 11 k-points, spin-polarised): 55 s on 4 vCPUs (Intel Xeon).", "r²SCAN+U+SOC single point with band energies (9 atoms, 36 k-points, bands at 11 k-points): 7.9 min on 4 vCPUs (Intel Xeon).", "r²SCAN+U+SOC single point with band energies (9 atoms, 36 k-points, with a search for the band edges over many further k-points): 2.8 min on 16 vCPUs (Intel Xeon).", "Together these used 3.6 vCPU-hours."]}}